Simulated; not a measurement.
{"material": "amorphous SiO₂/largely crystalline HfO₂ with an oxide layer of 50% Hg and 50% Lu", "family": "dipole layers between amorphous silica and largely crystalline hafnia", "design": {"dopant": "Lu", "codopant": "Hg", "share": 50}, "added_cations_1e14_per_cm2": {"Hg": 3.63, "Lu": 3.63}, "method": "Learned potentials made this structure. NEP89 quenched the two films, and PET-MAD relaxed them, and then, with every mass set to 25 u, melted the middle of the stack at 5000 K, held it at 3200 K for 4.5 ps, cooled it to 1400 K in 9 ps and then to 100 K, and relaxed it. r²SCAN at 500 eV (PAW, Γ point, dipole correction) then relaxed it for up to 12 steps, towards 0.12 eV/Å. Atoms tagged 0 stayed where the potentials put them, and those tagged 2 moved as one body. The undoped stacks' and crystalline oxides' values were calculated beforehand in the DFT code, with the same PAW files. A threshold shift is the vacuum step of a blank, which is the same stack with a layer of HfO₂, less this stack's.", "check_against_measurements": "This method missed its check: for six elements, differences between mean shifts were 0.32 V off, where 0.25 was allowed and predicting no change gives 0.44. That supports a large change's direction, and not its size. The other quantities are unchecked. No measured shift was compared for Hg. No measured shift was compared for Lu.", "limits": "There is no silicon channel, gate metal or fixed charge, and the layer was put at the interface by hand. The potentials have no explicit long-range electrostatics. PET-MAD's energies favour large dipoles more than r²SCAN's do, so it probably exaggerates differences between layers. The slab's free faces can set its gap. The melt's height is fixed by an assumed volume for each oxide, which the added thickness mostly repeats.", "note": "This is one small glass. Its step scatters from glass to glass by 0.6 to 1.2 V, depending on the layer, so only the mean of many is a prediction. A state's shares are as the DFT code divides it among the atoms, and another division would give other shares.", "zero_of_the_shifts": "The blank only adds HfO₂ to HfO₂, which should shift nothing, yet its vacuum step lies 0.26 ± 0.05 V from that of the stack with no layer, for an unknown cause. So the zero of these shifts is unsure by about that much, and those from the blank were mostly more negative than the measured ones.", "left_out_of_the_mean_because": "the gap was under 0.2 eV", "r2SCAN": {"vacuum_step_hafnia_less_silica_eV": -1.387, "slab_gap_eV": 0.037, "highest_filled_state_shares": {"Si": 0.0, "O": 0.8, "Hf": 0.02, "Lu": 0.03, "Hg": 0.14}, "lowest_empty_state_shares": {"Si": 0.0, "O": 0.76, "Hf": 0.02, "Lu": 0.04, "Hg": 0.18}, "threshold_shift_V": -0.705, "largest_force_left_eV_per_angstrom": 0.314, "dopants": {"Hg": {"effective_coordination_number": 2.28, "oxygen_bond_angstrom": 2.141, "share_of_its_oxygens_on_Si": 0.44, "share_of_its_oxygens_on_Hf": 0.56}, "Lu": {"effective_coordination_number": 5.64, "oxygen_bond_angstrom": 2.203, "share_of_its_oxygens_on_Si": 0.33, "share_of_its_oxygens_on_Hf": 0.78}}, "Si_O_Si_bridges": 41, "oxygens_on_one_Si": 14, "O_O_bonds": 0}, "structure_from_the_learned_potentials": {"cell_angstrom": [10.5, 10.5, 29.0], "elements": "Si O Si Si Si O O O O Si O O Si O O O O O Si O O Si O O Si Si O Si O Si O O O O Si O O Si O Si O O O Si Si O Si Si Si O Si O O O Si O O O O O O O O Si O O O O O Si O O O Hf Hf Hf Hf Hf Hf O Hf O Hf O O O O O Hf Hf O O O O Hf O O O Hf O O O O O Hf O O O O Hf Hf Hf Hf O O O O O O O O Hf O Hf O O O Hf O O O O Hf O O O O Hf O Hf O O Hf O Lu O Lu Hg O O Lu Hg O O O Hg Hg O O O Lu O", "tags": "111101100011101111100011001001100010010001111001001111000110010000110111121221211111212122211222211112121211212212112211112112211122112222221222111111111111111111", "positions_angstrom": [[9.042, 8.615, 11.844], [9.539, 10.125, 11.684], [6.282, 7.774, 11.594], [2.271, 7.287, 9.473], [8.864, 7.868, 6.318], [10.135, 2.072, 11.795], [1.409, 6.112, 10.148], [5.533, 2.681, 6.656], [7.373, 4.471, 6.016], [2.384, 2.802, 8.871], [0.783, 9.218, 15.822], [9.249, 3.897, 10.24], [5.507, 4.947, 11.724], [10.433, 10.126, 8.546], [4.537, 10.006, 10.309], [8.729, 1.2, 9.737], [9.123, 7.954, 10.344], [3.253, 1.694, 9.642], [7.942, 7.439, 9.361], [9.747, 3.645, 5.367], [7.304, 3.575, 8.46], [9.928, 2.061, 5.747], [6.466, 6.223, 12.057], [9.91, 7.94, 12.984], [4.35, 5.27, 8.775], [6.373, 3.944, 7.166], [2.547, 8.415, 10.628], [0.784, 9.171, 7.534], [3.167, 4.187, 8.656], [4.149, 3.879, 16.074], [0.409, 4.468, 12.231], [6.188, 0.344, 5.637], [8.029, 0.079, 7.482], [1.421, 7.861, 8.22], [0.068, 3.432, 11.037], [2.064, 2.247, 7.408], [4.922, 0.519, 7.989], [6.154, 2.065, 11.861], [10.311, 8.581, 6.397], [8.949, 4.845, 6.148], [3.718, 6.763, 8.855], [9.977, 6.312, 15.076], [7.462, 8.595, 12.315], [8.511, 4.51, 8.99], [4.648, 0.893, 9.544], [1.906, 10.106, 6.851], [2.13, 1.106, 6.274], [8.968, 1.063, 11.344], [5.07, 1.144, 6.489], [5.334, 5.141, 7.507], [3.694, 9.229, 11.439], [4.788, 8.161, 12.043], [6.448, 3.665, 11.995], [7.826, 5.855, 9.491], [7.746, 10.481, 5.876], [3.649, 1.097, 5.691], [9.071, 6.394, 5.643], [5.119, 4.972, 10.155], [0.084, 3.344, 16.756], [9.815, 1.931, 7.376], [0.899, 1.515, 5.276], [5.755, 1.788, 10.296], [9.45, 4.824, 7.705], [9.256, 0.728, 8.315], [8.181, 7.773, 7.803], [7.981, 8.925, 5.437], [4.213, 4.937, 12.694], [7.586, 1.353, 12.109], [8.751, 1.072, 5.159], [2.287, 9.712, 16.077], [6.531, 7.962, 9.982], [1.172, 3.114, 9.894], [3.622, 1.306, 18.238], [7.126, 9.087, 23.412], [5.693, 7.472, 18.723], [8.876, 6.503, 22.313], [5.373, 1.251, 22.31], [3.659, 4.97, 19.572], [5.374, 6.5, 22.314], [2.529, 0.792, 15.664], [7.246, 4.608, 19.711], [1.944, 9.083, 19.981], [9.76, 8.336, 14.968], [8.508, 9.899, 14.944], [1.872, 10.382, 23.781], [9.068, 3.684, 19.858], [0.129, 5.094, 21.833], [1.893, 6.177, 20.186], [0.125, 9.09, 23.412], [1.874, 6.501, 22.317], [0.121, 10.343, 21.828], [1.855, 1.085, 20.25], [1.894, 3.837, 19.13], [3.622, 10.338, 21.826], [0.125, 3.837, 23.414], [7.125, 2.364, 22.022], [1.872, 2.688, 23.838], [3.346, 9.005, 15.051], [8.89, 7.22, 18.322], [4.161, 4.008, 17.733], [10.262, 8.609, 18.732], [8.876, 7.938, 23.84], [2.09, 6.77, 16.445], [5.374, 10.38, 23.783], [6.994, 10.341, 19.703], [0.125, 7.62, 22.022], [3.865, 6.621, 18.289], [5.697, 8.132, 16.8], [8.872, 10.38, 23.787], [3.449, 10.352, 19.614], [8.876, 1.252, 22.312], [3.625, 9.087, 23.411], [4.098, 0.471, 14.246], [1.874, 7.941, 23.841], [6.759, 0.501, 17.747], [5.442, 1.122, 20.112], [7.126, 10.337, 21.827], [3.624, 7.613, 22.025], [7.507, 8.534, 19.072], [5.117, 9.138, 19.66], [5.403, 6.192, 20.269], [7.031, 9.631, 16.197], [0.124, 2.371, 22.019], [5.372, 2.322, 18.222], [5.718, 10.181, 14.889], [7.125, 7.614, 22.023], [8.871, 5.129, 23.784], [0.264, 10.334, 19.688], [8.83, 0.629, 20.133], [4.906, 5.211, 15.481], [5.374, 2.688, 23.836], [3.62, 5.086, 21.831], [0.205, 4.783, 19.752], [7.19, 3.222, 18.11], [7.122, 5.088, 21.828], [3.623, 2.364, 22.023], [5.372, 5.129, 23.786], [3.623, 3.836, 23.414], [8.876, 2.688, 23.84], [1.872, 1.253, 22.309], [5.34, 3.711, 19.824], [5.375, 7.939, 23.837], [7.124, 3.835, 23.412], [1.874, 5.13, 23.793], [1.722, 7.575, 18.454], [0.03, 5.944, 18.076], [4.019, 7.171, 15.932], [9.176, 4.776, 13.493], [8.922, 6.232, 20.202], [4.986, 2.492, 15.98], [1.832, 2.271, 17.358], [9.012, 2.215, 17.764], [2.758, 9.37, 17.609], [7.146, 6.006, 18.254], [2.578, 3.804, 15.719], [6.93, 4.793, 14.765], [2.527, 5.441, 11.72], [8.398, 7.965, 16.516], [5.04, 1.658, 12.924], [0.275, 0.928, 18.031], [0.822, 5.161, 16.093], [3.201, 10.155, 12.63]]}, "structure_after_r2SCAN": {"cell_angstrom": [10.5, 10.5, 29.0], "elements": "Si O Si Si Si O O O O Si O O Si O O O O O Si O O Si O O Si Si O Si O Si O O O O Si O O Si O Si O O O Si Si O Si Si Si O Si O O O Si O O O O O O O O Si O O O O O Si O O O Hf Hf Hf Hf Hf Hf O Hf O Hf O O O O O Hf Hf O O O O Hf O O O Hf O O O O O Hf O O O O Hf Hf Hf Hf O O O O O O O O Hf O Hf O O O Hf O O O O Hf O O O O Hf O Hf O O Hf O Lu O Lu Hg O O Lu Hg O O O Hg Hg O O O Lu O", "tags": "111101100011101111100011001001100010010001111001001111000110010000110111121221211111212122211222211112121211212212112211112112211122112222221222111111111111111111", "positions_angstrom": [[9.033, 8.515, 11.835], [9.538, 10.037, 11.874], [6.285, 7.684, 11.557], [2.261, 7.262, 9.45], [8.864, 7.868, 6.318], [10.272, 1.948, 11.744], [1.402, 6.067, 10.106], [5.533, 2.681, 6.656], [7.373, 4.471, 6.016], [2.384, 2.802, 8.871], [1.176, 8.268, 15.619], [9.224, 3.804, 10.257], [5.436, 4.932, 11.797], [10.433, 10.126, 8.546], [4.446, 9.97, 10.28], [8.75, 1.089, 9.784], [9.11, 8.033, 10.28], [3.3, 1.751, 9.675], [7.95, 7.418, 9.34], [9.747, 3.645, 5.367], [7.304, 3.575, 8.46], [9.928, 2.061, 5.747], [6.483, 6.14, 12.095], [9.871, 7.563, 12.806], [4.35, 5.27, 8.775], [6.373, 3.944, 7.166], [2.487, 8.361, 10.637], [0.784, 9.171, 7.534], [3.167, 4.187, 8.656], [4.411, 2.792, 15.923], [0.528, 4.329, 12.144], [6.188, 0.344, 5.637], [8.029, 0.079, 7.482], [1.421, 7.861, 8.22], [0.096, 3.328, 10.965], [2.064, 2.247, 7.408], [4.922, 0.519, 7.989], [6.19, 1.923, 11.89], [10.311, 8.581, 6.397], [8.949, 4.845, 6.148], [3.718, 6.763, 8.855], [10.744, 5.576, 14.7], [7.454, 8.517, 12.283], [8.532, 4.481, 8.996], [4.645, 0.865, 9.548], [1.906, 10.106, 6.851], [2.13, 1.106, 6.274], [9.047, 0.974, 11.377], [5.07, 1.144, 6.489], [5.334, 5.141, 7.507], [3.662, 9.152, 11.42], [4.781, 8.06, 11.953], [6.152, 3.543, 12.149], [7.9, 5.834, 9.545], [7.746, 10.481, 5.876], [3.649, 1.097, 5.691], [9.071, 6.394, 5.643], [5.022, 4.964, 10.239], [0.446, 2.566, 17.265], [9.815, 1.931, 7.376], [0.899, 1.515, 5.276], [5.815, 1.668, 10.326], [9.45, 4.824, 7.705], [9.256, 0.728, 8.315], [8.181, 7.773, 7.803], [7.981, 8.925, 5.437], [4.187, 5.194, 12.854], [7.725, 1.476, 12.145], [8.751, 1.072, 5.159], [2.668, 8.786, 15.864], [6.513, 7.869, 9.954], [1.107, 3.06, 9.77], [4.031, 0.179, 18.027], [7.482, 7.929, 23.084], [5.941, 6.266, 18.223], [9.232, 5.345, 21.985], [5.73, 0.093, 21.982], [4.004, 3.857, 19.367], [5.73, 5.342, 21.986], [2.836, -0.108, 15.63], [7.592, 3.553, 19.41], [2.262, 7.913, 19.714], [10.074, 7.608, 14.784], [8.864, 9.17, 15.094], [2.229, 9.224, 23.454], [9.378, 2.576, 19.62], [0.485, 3.936, 21.506], [2.201, 5.05, 19.865], [0.482, 7.932, 23.085], [2.23, 5.343, 21.99], [0.478, 9.186, 21.501], [2.176, -0.063, 19.852], [2.32, 2.659, 19.086], [3.979, 9.181, 21.498], [0.481, 2.679, 23.087], [7.482, 1.206, 21.695], [2.229, 1.53, 23.51], [3.668, 8.18, 14.746], [9.217, 6.118, 17.927], [4.495, 2.839, 17.559], [10.574, 7.531, 18.337], [9.232, 6.78, 23.512], [2.576, 5.676, 16.028], [5.73, 9.222, 23.455], [7.29, 9.102, 19.433], [0.482, 6.462, 21.695], [4.106, 5.44, 18.073], [5.92, 6.909, 16.274], [9.229, 9.222, 23.459], [3.805, 9.161, 19.332], [9.232, 0.094, 21.984], [3.981, 7.929, 23.083], [4.477, -0.102, 14.26], [2.231, 6.783, 23.513], [7.018, -0.58, 17.536], [5.795, -0.067, 19.838], [7.483, 9.179, 21.499], [3.98, 6.455, 21.697], [7.774, 7.423, 18.493], [5.454, 7.927, 19.269], [5.836, 5.061, 19.897], [7.252, 8.56, 16.008], [0.48, 1.214, 21.692], [5.751, 1.174, 18.06], [6.034, 9.343, 14.738], [7.482, 6.456, 21.696], [9.228, 3.972, 23.456], [0.604, 9.158, 19.401], [9.154, -0.561, 19.775], [5.152, 4.091, 15.306], [5.731, 1.53, 23.509], [3.977, 3.929, 21.503], [0.544, 3.644, 19.345], [7.588, 2.112, 17.782], [7.478, 3.93, 21.501], [3.98, 1.206, 21.695], [5.729, 3.971, 23.459], [3.98, 2.678, 23.086], [9.232, 1.53, 23.512], [2.228, 0.095, 21.981], [5.767, 2.554, 19.587], [5.731, 6.781, 23.51], [7.481, 2.678, 23.084], [2.231, 3.973, 23.466], [2.12, 6.469, 18.132], [0.47, 4.981, 17.724], [4.316, 6.172, 15.001], [9.294, 4.464, 13.401], [9.244, 5.133, 19.799], [5.206, 1.388, 15.717], [2.213, 1.188, 17.418], [9.316, 1.013, 17.68], [3.104, 8.34, 17.377], [7.48, 4.867, 17.826], [2.824, 2.703, 15.617], [7.239, 4.135, 14.872], [2.451, 5.596, 11.781], [8.688, 6.792, 16.054], [5.255, 1.199, 12.94], [0.512, -0.152, 17.724], [1.192, 4.123, 15.851], [3.225, 9.974, 12.697]]}, "run_times": ["melt and quench of 2 cells with the learned potential PET-MAD, 64 runs (162 atoms): 2,402 to 5,779 s each on 4 vCPUs (AMD EPYC, Intel Xeon).", "r²SCAN relaxation, 122 runs (162 atoms): 155 to 1,559 s each on 16 vCPUs (AMD EPYC, Intel Xeon).", "HSE06 single point, 3 runs (162 atoms): 502 to 911 s each on 16 vCPUs (AMD EPYC, Intel Xeon)."]}